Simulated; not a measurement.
{"formula": "TlCuHg2F8", "space_group": "P-1", "property": "band gap", "method": {"name": "HSE06, without phonons or spin–orbit coupling", "program": "dft", "known_error": "In our tests on 44 magnetic insulators of 3d metals, HSE06 missed the measured gap, mostly an edge of absorption, by 0.7 eV on average, and was usually too wide."}, "notes": ["Whether the gap is direct is judged in the zone of the magnetic cell, which is twice as large as the crystal's primitive cell and folds its bands.", "Spin–orbit coupling, which is left out, may narrow or close this gap.", "In our tests on 202 insulators with thallium, it took 0.15 eV off the gap in the median, and up to 1.0.", "HSE06 with spin–orbit coupling isn't set up here for magnets.", "The remaining notes are on the crystal's structure and ground state.", "Without a U, r²SCAN can turn an insulating oxide or halide with moments into a metal.", "r²SCAN can give a metal moments that are too large, or that the real one lacks, and can choose the wrong order."], "caution": "The crystal's structure or ground state is in some doubt; see the notes after the results.", "structure": {"cell": {"a": 3.923, "b": 5.463, "c": 7.974, "alpha": 84.68, "beta": 88.96, "gamma": 85.18}, "sites": [["Tl", "1a", 0, 0, 0], ["Cu", "1b", 0, 0, 0.5], ["Hg", "2i", 0.4892, 0.471, 0.2627], ["F", "2i", 0.0395, 0.3169, 0.7696], ["F", "2i", 0.0542, 0.1705, 0.2854], ["F", "2i", 0.3957, 0.7706, 0.4778], ["F", "2i", 0.5025, 0.7548, 0.9757]], "relaxed_in": "r²SCAN", "starting_structure": "a calculated one from the Alexandria database"}, "values": {"band_gap_eV": 0.69, "gap_type": "indirect", "least_direct_gap_eV": 0.9, "band_gap_with_spin_orbit_eV": null, "sizes_of_the_largest_moments_within_atomic_spheres_μB": {"Cu": 0.81, "Tl": 0.16}}, "ground_state": {"method": "r²SCAN", "program": "dft", "energy_above_hull_meV_per_atom": 61, "band_gap_eV": 0.0, "band_gap_with_spin_orbit_eV": 0.0, "magnetic_order": "antiferromagnetic", "kind_of_order_is_decided_in_this_method": false}, "notes_on_the_results": {"notes": ["The structure was relaxed as a metal's, since r²SCAN leaves it no gap.", "The remaining notes are on the crystal's structure and ground state.", "The magnetic order is undecided, since the lowest states are too close to rank with confidence."]}, "run_times": {"this_property": ["HSE06 single point with band energies, 3 runs (24 atoms, 48 k-points, spin-polarised): from 47 s (bands at 7 k-points) to 82 s (bands at 8 k-points) on 32 vCPUs, summing to 3.0 min.", "PBEsol+U single point, 2 runs (24 atoms, 8 k-points, spin-polarised): 5 s each on 4 vCPUs (AMD EPYC).", "PBEsol+U search for the lowest filling of the orbitals (24 atoms, 8 k-points, spin-polarised, light settings): 9 s on 4 vCPUs (AMD EPYC).", "Together these used 97 vCPU-minutes."]}}